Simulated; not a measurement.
{"formula": "TaNbNi14", "space_group": "P4/mmm", "property": "plasma frequency and Fermi velocity", "method": {"name": "r²SCAN", "program": "The DFT code and BoltzTraP2 26.3.1", "known_error": "In our tests on 28 metals, its plasma frequencies missed the measured ones by 13% in the median and were mostly too high, most of all in the magnets Fe and FeSn, at 1.7 and 2.6 times the measured."}, "notes": ["BoltzTraP2 interpolated the bands from 1267 irreducible k-points. The sums over the Fermi surface are at 300 K, without spin–orbit coupling. The plasma frequency is Drude's, unscreened. All electrons are taken to have one mean free path λ, which isn't calculated. Correlations that make electrons heavier are left out.", "These are the figures of the magnetic order that is given, and can change much with that order.", "The remaining notes are on the crystal's structure and ground state.", "r²SCAN can give a metal moments that are too large, or that the real one lacks, and can choose the wrong order."], "caution": "The crystal's structure or ground state is in some doubt; see the notes after the results.", "values": {"plasma_frequency_eV": 2.58, "rms_fermi_velocity_1e5_m_per_s": 2.0, "resistivity_times_mean_free_path_1e-16_ohm_m2": 19.9, "lowest_plasma_frequency_eV": 1.91, "highest_plasma_frequency_eV": 2.85, "resistivity_times_mean_free_path_along_best_axis_1e-16_ohm_m2": 17.0, "resistivity_times_mean_free_path_along_worst_axis_1e-16_ohm_m2": 30.2, "spin_polarisation_of_current_percent": 23}, "structure": {"cell": {"a": 5.066, "c": 7.045}, "sites": [["Ta", "1a", 0, 0, 0], ["Nb", "1c", 0.5, 0.5, 0], ["Ni", "1b", 0, 0, 0.5], ["Ni", "1d", 0.5, 0.5, 0.5], ["Ni", "2e", 0, 0.5, 0.5], ["Ni", "2f", 0, 0.5, 0], ["Ni", "8r", 0.2498, 0.2498, 0.2586]], "relaxed_in": "r²SCAN", "starting_structure": "a calculated one from the Alexandria database"}, "ground_state": {"method": "r²SCAN", "program": "dft", "energy_above_hull_meV_per_atom": 33, "magnetic_order": "ferromagnetic", "kind_of_order_is_decided_in_this_method": false}, "notes_on_the_results": {"notes": ["The plasma frequency is 2.85 eV in the ab plane and 1.91 along c, with a root mean square of 2.58.", "The resistivity times λ is 17.0 × 10⁻¹⁶ Ω m² in the ab plane and 30.2 along c, with a harmonic mean of 19.9.", "The mean plasma frequency is 2.02 eV for the majority spin and 1.60 eV for the minority spin, which add in squares. In these sums the two spins have 0.07 and 0.64 states per eV and atom, with root-mean-square velocities of 5.01 and 1.31 × 10⁵ m/s. With one relaxation time, the current's spin polarisation is 23%, in favour of the majority spin.", "The remaining notes are on the crystal's structure and ground state.", "The magnetic order is undecided, since no other order was obtained on this structure.", "A distortion to a lower symmetry shifts atoms by up to 0.01 Å, which is averaged out in the structure that is given."]}, "run_times": {"this_property": ["r²SCAN single point with band energies, 15 runs (16 atoms, 1,176 k-points, spin-polarised): from 62 s (bands at 253 k-points) to 1.7 min (bands at 200 k-points) on 16 vCPUs, summing to 21 min.", "BoltzTraP2, band interpolation and Boltzmann transport, 4 runs (16 atoms, 20 bands): from 5 s (80 irreducible k-points) to 13 s (1,267 irreducible k-points) on 4 vCPUs (AMD EPYC), summing to 34 s.", "Together these used 5.6 vCPU-hours."]}}